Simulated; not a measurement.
{"formula": "SrPd2Sn2", "space_group": "C2/m", "property": "orbital make-up of the electronic states", "method": {"name": "r²SCAN, with Löwdin's projections of the states", "program": "our DFT code", "known_error": "In our tests on 61 crystals, our DFT code and VASP agreed within 0.05 eV on a centre and 1 point on a share nine times in ten, but another choice of orbitals often changes a share by 10 to 60% of itself, and typically moves a centre by 0.1 eV, or by 0.3 for an early metal's d and 0.7 for a metal's p."}, "notes": ["Our DFT code projects the states on free atoms' orbitals, made orthogonal by Löwdin's method, and our own script averages over energy, so counts and shares are approximate.", "A shell's centre is the mean energy of the middle 80% of its filled states, over all its element's atoms, and its marks are the means around their 10% and 90% points. Its count includes its share of the bonds, so a formally empty shell has one too.", "Energies are from the Fermi level, and states are counted down to −12 eV, or −17 for Sn 5s and Sn 5p. A shell may have gaps between its marks, so its centre is a mean and needn't be a level. Weight in a distant band can pull a mark far out, and the centre too.", "Densities of states are of both spins, and are converged to about 5%, except beside narrow peaks and in dips. Those at the Fermi level are averaged over about 0.1 eV, so beside a steep edge they take in its tail.", "The rest of the states lies in shells that aren't named, such as most elements' outer s, or in no orbital, as between the atoms. Most metals' empty p shells aren't projected on, so their neighbours' counts and shares take in part of that weight.", "The empty d shell of Sr is projected on for the shares, and not for the counts.", "The d shell of Sr is wide enough to take in part of the neighbours' states, so its weight at the Fermi level can be too high.", "These states are calculated without spin–orbit coupling, which would split Sn 5p."], "caution": "The crystal's structure or ground state is in some doubt; see the notes after the results.", "structure": {"cell": {"a": 6.489, "b": 7.091, "c": 5.896, "beta": 118.18}, "sites": [["Sr", "2a", 0, 0, 0], ["Pd", "4h", 0, 0.2055, 0.5], ["Sn", "4i", 0.388, 0, 0.71]], "relaxed_in": "r²SCAN", "starting_structure": "a calculated one from the Alexandria database"}, "values": {"filled_shells": {"Pd 4d": {"electrons_per_atom": 9.4, "centre_eV": -3.19, "lower_mark_eV": -4.4, "upper_mark_eV": -1.9}, "Sn 5s": {"electrons_per_atom": 1.5, "centre_eV": -7.49, "lower_mark_eV": -9.1, "upper_mark_eV": -2.0}, "Sn 5p": {"electrons_per_atom": 2.9, "centre_eV": -2.76, "lower_mark_eV": -5.4, "upper_mark_eV": -0.5}}, "states_at_the_fermi_level_per_eV_per_atom": 0.37, "mean_states_per_eV_per_atom_in_ranges_from_the_fermi_level": {"−1.5 to 0 eV": 0.48, "−0.3 to 0 eV": 0.37, "0 to 0.3 eV": 0.38, "0 to 1.5 eV": 0.4}, "shares_at_the_fermi_level_percent": {"Sn 5p": 46, "Pd 4d": 21, "Sr 4d": 18, "Sn 5s": 6, "the rest": 9}, "states_at_the_fermi_level_per_eV_per_atom_of_its_element": {"Sr 4d": 0.34, "Pd 4d": 0.19, "Sn 5s": 0.054, "Sn 5p": 0.43}}, "ground_state": {"method": "r²SCAN", "program": "our DFT code", "energy_above_hull_meV_per_atom": 11, "magnetic_order": "none"}, "notes_on_the_results": {"notes": ["Within 1.5 eV of the Fermi level the density of states, per eV and atom and averaged over about 0.1 eV, is highest (0.60) at −0.65 eV. Within 1.5 eV of the Fermi level it is lowest (0.32) at the upper end of that range.", "The remaining notes are on the crystal's structure and ground state.", "The crystal lies 11 meV per atom above another structure of this formula, one from OQMD in space group P2_1/m."]}, "run_times": {"this_property": ["Our DFT code, r²SCAN single point with density of states, 2 runs (5 atoms, 448 k-points, 2,925-point k-mesh for the density of states): 19 s each on 16 vCPUs (AMD EPYC).", "Of these, the runs added for the analysis of the shells (methods run: r²SCAN) used 5.1 vCPU-minutes.", "Of these, the runs added for the analysis of the Fermi level (methods run: r²SCAN) used 5.1 vCPU-minutes.", "A calculation may also rest on runs that weren't added for it."]}}